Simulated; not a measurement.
{"formula": "Fe2Ni", "space_group": "Immm", "property": "electric field gradients and quadrupole couplings", "method": {"name": "r²SCAN", "program": "our DFT code", "known_error": "In our tests on 74 crystals, none a known magnet or with a U, 83 quadrupole couplings lay typically 10% from the measured ones, but small ones can be far off, and in four salts with nearly degenerate d orbitals Fe's Mössbauer splittings were mostly 1.6 to 3 times too large."}, "notes": ["The gradients are for atoms at rest. Vzz is the tensor's principal value of largest size. A coupling is the size of eQVzz/h, for the isotope's tabulated quadrupole moment Q (Stone, IAEA, INDC(NDS)-0833, 2021).", "The gradient at Ni is less sure than the known error says. In our repeats of gradients over 0.3 × 10²¹ V/m² that passed our other checks, our DFT code's and VASP's sizes differed by over a quarter at 17 of 48 sites of Ni and 12 of 44 of Ir, against 4% of all others.", "The gradients are those of the magnetic state, whose order, uneven filling of the orbitals or slight distortion can give a site a gradient or an asymmetry that the structure's symmetry forbids. Where it makes a site's atoms differ, the largest is given. An NQR line leaves out the hyperfine field of that order, which would split it.", "The remaining notes are on the crystal's structure and ground state.", "r²SCAN puts the magnetic metals Cr, Fe and Co too low in energy beside many of their compounds, so one that has been made can seem unstable, most of all where that element is among its competing phases.", "r²SCAN can give a metal moments that are too large, or that the real one lacks, and can choose the wrong order."], "caution": "Some of these results are doubtful; see the notes after them.", "values": {"sites": {"Fe": {"Vzz_1e21_V_per_m2": 0.3, "asymmetry": 0.1}, "Ni": {"Vzz_1e21_V_per_m2": -4.4, "asymmetry": 0.79, "Vzz_axis": "along b", "isotope": "61Ni", "quadrupole_coupling_size_MHz": 17.2, "highest_NQR_line_MHz": 9.47}}}, "structure": {"cell": {"a": 2.635, "b": 3.159, "c": 8.328}, "sites": [["Fe", "4i", 0, 0, 0.3348], ["Ni", "2a", 0, 0, 0]], "relaxed_in": "r²SCAN", "starting_structure": "a calculated one from the Alexandria database"}, "ground_state": {"method": "r²SCAN", "program": "our DFT code", "energy_above_hull_meV_per_atom": 38, "magnetic_order": "ferromagnetic"}, "notes_on_the_results": {"notes": ["By Löwdin's projections, Ni's d orbitals hold 8.79 electrons, and dxy + dx²−y² − (dxz + dyz)/2 − dz² is −0.13, with z along the axis of Vzz. These counts move charge from anions to cations, so they compare only between sites with like neighbours, and to about 0.03 electron. A positive imbalance makes Vzz more positive, but uneven p orbitals, which aren't counted, often outweigh it.", "At Fe, a coarser mesh of k-points may change the gradient by up to a quarter, or by 0.04 × 10²¹ V/m² where it is small."]}, "run_times": {"this_property": ["Our DFT code, r²SCAN single point with electric field gradients, 2 runs (3 atoms, spin-polarised): 49 s (11,979 k-points) and 1.9 min (30,375 k-points) on 16 vCPUs (AMD EPYC).", "Our DFT code, r²SCAN single point (3 atoms, 6,480 k-points, spin-polarised): 40 s on 16 vCPUs (AMD EPYC).", "Together these used 53 vCPU-minutes."]}}